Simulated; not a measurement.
{"title": "Co-reactant's ligand exchange, on β-Si₃N₄(0001) with 6.0 NH₂ and 6.0 NH per nm²: first SiCl₄ binds at N–H and loses Cl as HCl; then NH₃ replaces the grafted group's Cl with NH₂, releasing HCl (twice); and in this step NH₃ replaces the grafted group's Cl with NH₂, releasing HCl", "sort": "co-reactant's ligand exchange", "process": "Steps of this sort occur in a co-reactant's half-cycle of atomic layer deposition. These molecules and this surface are one of many combinations that were calculated for comparison, and need not be a working process.", "equation": "N–SiCl(NH₂)₂* + NH₃ → N–Si(NH₂)₃* + HCl", "notation": "A star marks what is bound to the surface. The atoms before a grafted atom count the surface's hydrogens that its ligands have taken, and it may be bonded to more.", "surface": "β-Si₃N₄(0001) with 6.0 NH₂ and 6.0 NH per nm², carrying the product of N–H* + SiCl₄ → N–SiCl₃* + HCl, and then of N–SiCl₃* + NH₃ → N–SiCl₂(NH₂)* + HCl, and then of N–SiCl₂(NH₂)* + NH₃ → N–SiCl(NH₂)₂* + HCl. Its Si atom is bonded to one NH of the face's own", "molecules": ["SiCl₄, silicon tetrachloride", "NH₃, ammonia", "HCl, hydrogen chloride"], "series": [{"series": "on β-Si₃N₄(0001) with 6.0 NH₂ and 6.0 NH per nm²: first MCl₄ binds at N–H and loses Cl as HCl; then NH₃ replaces the grafted group's Cl with NH₂, releasing HCl (twice); and in this step NH₃ replaces the grafted group's Cl with NH₂, releasing HCl", "what_changes": "the central atom M", "here": "Si"}, {"series": "on β-Si₃N₄(0001) with 6.0 NH₂ and 6.0 NH per nm²: NH₃ replaces one Cl of grafted SiCl₄ after another", "what_changes": "the number of ligands already replaced", "here": 2}], "method": {"slab": "The slab was cut from the bulk crystal, with five atomic planes. Its lowest layers are held at the bulk's places, and their cut bonds are capped with H. Its top was annealed with the learned potential PET-MAD-S 1.6, and r²SCAN+rVV10 then chose among several forms. The cell has r²SCAN+rVV10's own lattice constants. The crystal's own narrow channels run straight through the slab, to its held back. For this record DFT relaxed all but the 60 held atoms of the slab's 166 (Si₄₆N₇₁H₄₈Cl), in a periodic cell of 13.16 by 13.16 Å at 120° (1.50 nm²) that is 27.5 Å high. Any DFT that went into making the slab beforehand, as for its lattice constants, was done in our DFT code, another plane-wave PAW code.", "dft": "Plane-wave PAW DFT in VASP 6.6.1, with a cutoff of 500 eV, the Γ point alone, Gaussian smearing of 0.01 eV and a dipole correction. Each gas is one molecule in a box, at the same cutoff. The PAW datasets are VASP's Cl_h, H_GW, N_GW_new and Si, whose projectors are applied in real space on slabs. Structures were converged on r²SCAN+rVV10's own forces, to 0.03 eV/Å unless a doubt says otherwise, by our optimiser, in which a learned potential only chooses the next point. Each energy is then a single point from a fresh start, with its total moment held at a whole number. Where a closed shell on a slab had orbitals that polarise easily, or a narrow gap, a start with opposed moments was tried too, and a triplet if that won, if the gap was narrow or, in r²SCAN+rVV10, if one atom had filled and empty levels close together. A molecule with a small gap was tried at other total moments. Other methods began from r²SCAN+rVV10's moments, and on a slab kept an open shell's total. The lowest state is given, and that search can miss a lower one. The values in HSE06-D3(BJ), rev-vdW-DF2 and RPBE are such single points on r²SCAN+rVV10's structures, and not those methods' own minima or saddles. RPBE has no dispersion term, so can put a state that dispersion binds, as it does a large adsorbed molecule, far too high. Short launches in RPBE start each run, seed its spins, and print the charges of r²SCAN+rVV10's orbitals, which they then hold still. Their energies and forces, of which VASP can warn, aren't used.", "search": "Paths were searched with the potential PET-MAD (PET-MAD-S 1.6, learned from r²SCAN without spin), with D3(BJ) added. From 4 choices of reacting atoms it relaxed 336 poses with the bonds half made, tried to climb from 57 of them to saddles, and drove the bonds from 30 other starts, and found 40 paths, repeats included. The choices were of these sorts: at the grafted Si, with the molecule's hydrogen going straight to the Cl; at the grafted Si, with the proton brought to an NH bonded to two Si; at the grafted Si, with the proton brought to an NH₂ bonded to one Si. A second learned potential made 179 further searches for saddles and relaxed 200 poses of the adsorbed gas. The path that is given began as the second potential's proposal. 10 of the lowest paths were then tried in DFT. The record gives one that runs downhill from the gas if there is one, and otherwise the lowest, preferring those without side reactions. Each saddle has a negative curvature in DFT, and was followed down on both sides. A lower path, or another reaction altogether, may exist. Any barrier between the gas and the path's start wasn't searched for in DFT.", "clusters": "A value “on a cluster” is the slab's in HSE06-D3(BJ), plus the named method's less HSE06-D3(BJ)'s on H9ClN4Si, which is cut from each structure around the reacting atoms, with H on its 1 cut bonds. A gas is its own cluster. Those runs are PySCF's, all-electron and scalar-relativistic (X2C), with density fitting and no counterpoise correction. The functionals are in x2c-TZVPPall with added diffuse functions, and the VV10 and rVV10 terms are evaluated on densities that were converged without them. CCSD(T) is on restricted Hartree–Fock orbitals in x2c-TZVPPall, with a frozen core, and without the empty natural orbitals that MP2 and HSE06 hardly fill. MP2 adds those orbitals and the step to x2c-QZVPPall with diffuse functions, without extrapolating. Whatever the cluster leaves out, such as most of a molecule's binding by dispersion, stays the hybrid's. As a test of the cut, the change from r²SCAN+rVV10 to HSE06-D3(BJ) in the barrier differs by 0.01 eV between cluster and slab, or 1% of that value. In six other cases, ωB97M-V's values on a cluster lay a mean 0.07 eV (6%) from its values on the whole slab in our DFT code, mostly binding more, and 0.19 eV (25%) for one adsorption.", "zero_point_terms": "They are harmonic, from the vibrations of 14 atoms at and around the reacting bonds, with all the others held. Each is for r²SCAN+rVV10's own states, and needn't suit a method whose value is between others. DFT's are from central differences of 0.03 Å, which soften the turning of an X–H, so that a free H₂'s or HF's reads up to about 200i cm⁻¹. "}, "known_errors": ["This sort of step missed our check against measurements. Against 4 measured apparent activation energies, of silanes with silica's OH and of water with Al–CH₃, with zero-point terms added, r²SCAN+rVV10 was off by 0.27 eV on average (31% of their mean size), and too low in 2. On the same structures the error was 0.26 eV (30%) in HSE06-D3(BJ), 0.28 eV (33%) in rev-vdW-DF2, 0.48 eV (56%) in RPBE. Of 5 differences over 0.3 eV between those cases, r²SCAN+rVV10 had the right sign in 3, and was off by 0.45 eV (55%) on average. One reference was measured in supercritical CO₂, and one is our slope through two measured rates. No barrier of a metal precursor, or on a nitride, was checked. As a rough test of energies, one molecule's ligand exchanges in r²SCAN+rVV10 released this share of a whole cycle's measured heat, which includes the film's condensation: 72% for Al₂O₃. These checks, and any counts of repeated searches, are from calculations in our DFT code, another code. On our DFT code's structures for 81 cases, VASP's barriers and energies differed from that code's by a mean 0.016 eV in r²SCAN+rVV10 (1.4% of their mean size), by 0.009 eV or less in HSE06-D3(BJ) and RPBE (under 1%), and by 0.031 eV in rev-vdW-DF2 (3%). In the 38 quickest of 64 cases that were repeated whole, r²SCAN+rVV10's values differed by a median 0.013 eV (1%). But three of those searches ended with another path or site, and had values up to fourfold, or 1.5 eV, apart.", "In 97 random steps of this kind, searched with one potential, a second search with twice the tries found a path more than 0.1 eV lower, or one with no barrier, in 16, where barriers averaged 0.9 eV. Three slower ones hadn't ended, and neither search can find a mechanism that wasn't among its routes.", "In our DFT code, a finer k-mesh moved barriers and reaction energies by under 0.01 eV on average (under 1%), and by 0.17 eV at most.", "Energies are electronic ones, extrapolated to no smearing, with no zero-point, thermal or entropy terms and no spin–orbit coupling. They hold for this slab and coverage, and the slab's size wasn't varied for this case."], "reacting_bonds": {"site_and_mechanism": "at the grafted Si, with the proton brought to an NH₂ bonded to one Si", "bonds_to_form": ["Si159–N167"], "bonds_to_break": ["N167–H168", "Si159–Cl160"], "pairs_that_the_search_drew_together": ["H168–Cl160", "H168–N161"]}, "outcome": "Two saddles were found on the path. The path's largest rise is from intermediate 2 to the products apart.", "values": [{"quantity": "barrier", "definition": "The energy of saddle 2 less that of intermediate 2. It's the path's largest rise from a minimum to a later saddle. In CCSD(T) on a cluster and RPBE, another of the path's saddles or minima gives a larger value, which is the one given.", "eV": {"r²SCAN+rVV10": 0.9, "CCSD(T) on a cluster": 0.85, "HSE06-D3(BJ)": 0.89, "rev-vdW-DF2": 0.87, "RPBE": 1.07, "ωB97M-V on a cluster": 0.81}, "agreement": "The slab's 3 methods with dispersion span 0.03 eV, or 3% of r²SCAN+rVV10's value.", "zero_point_term_to_add_eV": {"r²SCAN+rVV10": -0.15}}, {"quantity": "saddle's energy from the gas", "definition": "The energy of saddle 2 less that of the reactants apart. It's negative where the saddle lies below the gas's level. In CCSD(T) on a cluster, HSE06-D3(BJ), RPBE and ωB97M-V on a cluster, another of the path's saddles or minima gives a larger value, which is the one given.", "eV": {"r²SCAN+rVV10": 0.38, "CCSD(T) on a cluster": 0.48, "HSE06-D3(BJ)": 0.41, "rev-vdW-DF2": 0.38, "RPBE": 1.03, "ωB97M-V on a cluster": 0.42}, "agreement": "The slab's 3 methods with dispersion agree on the sign, and span 0.03 eV, or 8% of r²SCAN+rVV10's value. RPBE, without dispersion, has the same sign as r²SCAN+rVV10.", "zero_point_term_to_add_eV": {"r²SCAN+rVV10": -0.05}}, {"quantity": "reverse barrier, out of an earlier well", "definition": "The energy of saddle 1 less that of intermediate 2. It's the largest such rise on the way back from the path's end. Intermediate 2 comes before the step's own change is complete, and from the path's end back to it the largest rise is only 0.71 eV in r²SCAN+rVV10.", "eV": {"r²SCAN+rVV10": 0.87, "CCSD(T) on a cluster": 0.85, "HSE06-D3(BJ)": 0.9, "rev-vdW-DF2": 0.85, "RPBE": 1.09, "ωB97M-V on a cluster": 0.83}, "agreement": "The slab's 3 methods with dispersion span 0.05 eV, or 6% of r²SCAN+rVV10's value.", "zero_point_term_to_add_eV": {"r²SCAN+rVV10": 0.04}}, {"quantity": "largest rise", "definition": "Each method's own largest rise from one state to a later one, between the reactants and the products, among the states that it calculated. In r²SCAN+rVV10 it's from intermediate 2 to the products apart.", "eV": {"r²SCAN+rVV10": 1.31, "CCSD(T) on a cluster": 1.11, "HSE06-D3(BJ)": 1.3, "rev-vdW-DF2": 1.26, "RPBE": 1.07, "ωB97M-V on a cluster": 1.19}, "agreement": "The slab's 3 methods with dispersion span 0.05 eV, or 4% of r²SCAN+rVV10's value.", "zero_point_term_to_add_eV": {"r²SCAN+rVV10": -0.19}}, {"quantity": "adsorption energy", "definition": "The energy of the adsorbed complex less that of the reactants apart. It's negative where the gas binds, before it reacts. Only places near the reacting sites were searched.", "eV": {"r²SCAN+rVV10": -0.41, "CCSD(T) on a cluster": -0.37, "HSE06-D3(BJ)": -0.4, "rev-vdW-DF2": -0.37, "RPBE": -0.04, "ωB97M-V on a cluster": -0.37}, "agreement": "The slab's 3 methods with dispersion agree on the sign, and span 0.04 eV, or 10% of r²SCAN+rVV10's value. RPBE, without dispersion, has the same sign as r²SCAN+rVV10.", "zero_point_term_to_add_eV": {"r²SCAN+rVV10": 0.08}}, {"quantity": "reaction energy", "definition": "The energy of the products apart less that of the reactants apart. It's negative where the step releases energy. The surface after was relaxed from this path's end, and may not be in its lowest form.", "eV": {"r²SCAN+rVV10": 0.79, "CCSD(T) on a cluster": 0.74, "HSE06-D3(BJ)": 0.81, "rev-vdW-DF2": 0.77, "RPBE": 0.77, "ωB97M-V on a cluster": 0.77}, "agreement": "The slab's 3 methods with dispersion agree on the sign, and span 0.04 eV, or 5% of r²SCAN+rVV10's value. RPBE, without dispersion, has the same sign as r²SCAN+rVV10.", "zero_point_term_to_add_eV": {"r²SCAN+rVV10": -0.09}}, {"quantity": "reaction energy to the lowest product found", "definition": "The same equation's energy, to the lowest product of a separate search over sites and conformers, which a learned potential proposed and DFT relaxed. No path to that product was calculated. This case's series take this value. Its route or site, before it relaxed: at the grafted Si, with the proton brought to an NH bonded to two Si. In it N134 is bonded to H139, Si159 and Si86; Si159 is bonded to N134, N164, N167 and N161; N167 is bonded to H170, H169 and Si159.", "eV": {"r²SCAN+rVV10": 0.65, "HSE06-D3(BJ)": 0.68, "rev-vdW-DF2": 0.64, "RPBE": 0.69}, "agreement": "The slab's 3 methods with dispersion agree on the sign, and span 0.04 eV, or 6% of r²SCAN+rVV10's value. RPBE, without dispersion, has the same sign as r²SCAN+rVV10."}, {"quantity": "reaction energy before anything leaves", "definition": "The energy of the path's end less that of the reactants apart. At the path's end the acid is a salt, with its proton on N161, 1.9 Å from the halide.", "eV": {"r²SCAN+rVV10": -0.32, "CCSD(T) on a cluster": -0.16, "HSE06-D3(BJ)": -0.29, "rev-vdW-DF2": -0.28, "RPBE": 0.19, "ωB97M-V on a cluster": -0.21}, "agreement": "The slab's 3 methods with dispersion agree on the sign, and span 0.04 eV, or 12% of r²SCAN+rVV10's value. RPBE, without dispersion, has the opposite sign to r²SCAN+rVV10.", "zero_point_term_to_add_eV": {"r²SCAN+rVV10": 0.09}}, {"quantity": "desorption energy of what leaves", "definition": "The energy of the products apart less that of the path's end. It includes the surface's relaxation afterwards, and no barrier to it was searched for. At the path's end the acid is a salt, with its proton on N161, 1.9 Å from the halide.", "eV": {"CCSD(T) on a cluster": 0.9, "HSE06-D3(BJ)": 1.1, "rev-vdW-DF2": 1.05, "RPBE": 0.59, "ωB97M-V on a cluster": 0.98}, "zero_point_term_to_add_eV": {"r²SCAN+rVV10": -0.18}}], "rate_constants": {"about": "log₁₀ of rates in s⁻¹ over one saddle at one site, by harmonic transition-state theory. Each takes its method's energies, and r²SCAN+rVV10's quantum vibrations of the atoms that the zero-point terms cover, with those under 50 cm⁻¹ raised to that. The spread is that of the methods with dispersion. It isn't the whole error, since tunnelling, other paths, anharmonic motion and the other atoms' entropy are left out. None is given where a barrier is too low for the theory, or from a molecule that the method binds by under 3kT. They haven't been checked against measurements, and aren't rates of growth or etching.", "tables": [{"of": "From the gas over saddle 2. It's for a free site and an ideal gas at 1 Torr, and holds while adsorbed molecules mostly desorb again. None is given where they would mostly fill the site. In CCSD(T) on a cluster and RPBE another saddle or minimum gives a larger rise, so there the step is probably slower. The products lie above this saddle, so the whole step can be far slower.", "rates": [{"celsius": 100, "log10_per_second": {"r²SCAN+rVV10": -1.4, "CCSD(T) on a cluster": -1.4, "HSE06-D3(BJ)": -1.6, "rev-vdW-DF2": -1.3, "RPBE": -5.1, "ωB97M-V on a cluster": -1.5}, "spread_in_decades": 0.3}, {"celsius": 200, "log10_per_second": {"r²SCAN+rVV10": -0.4, "CCSD(T) on a cluster": -0.4, "HSE06-D3(BJ)": -0.5, "rev-vdW-DF2": -0.3, "RPBE": -3.3, "ωB97M-V on a cluster": -0.5}, "spread_in_decades": 0.2}, {"celsius": 300, "log10_per_second": {"r²SCAN+rVV10": 0.3, "CCSD(T) on a cluster": 0.3, "HSE06-D3(BJ)": 0.2, "rev-vdW-DF2": 0.4, "RPBE": -2.1, "ωB97M-V on a cluster": 0.2}, "spread_in_decades": 0.2}, {"celsius": 400, "log10_per_second": {"r²SCAN+rVV10": 0.8, "CCSD(T) on a cluster": 0.8, "HSE06-D3(BJ)": 0.7, "rev-vdW-DF2": 0.9, "RPBE": -1.2, "ωB97M-V on a cluster": 0.8}, "spread_in_decades": 0.2}]}, {"of": "From intermediate 2 over saddle 2. In CCSD(T) on a cluster and RPBE another saddle or minimum gives a larger rise, so there the step is probably slower. The products lie above this saddle, so the whole step can be far slower.", "rates": [{"celsius": 100, "log10_per_second": {"r²SCAN+rVV10": 3.4, "CCSD(T) on a cluster": 5.5, "HSE06-D3(BJ)": 3.6, "rev-vdW-DF2": 3.9, "RPBE": null, "ωB97M-V on a cluster": 4.7}, "spread_in_decades": 2.1}, {"celsius": 200, "log10_per_second": {"r²SCAN+rVV10": 5.8, "CCSD(T) on a cluster": 7.4, "HSE06-D3(BJ)": 5.9, "rev-vdW-DF2": 6.1, "RPBE": null, "ωB97M-V on a cluster": 6.8}, "spread_in_decades": 1.6}, {"celsius": 300, "log10_per_second": {"r²SCAN+rVV10": 7.3, "CCSD(T) on a cluster": 8.7, "HSE06-D3(BJ)": 7.4, "rev-vdW-DF2": 7.6, "RPBE": null, "ωB97M-V on a cluster": 8.1}, "spread_in_decades": 1.4}, {"celsius": 400, "log10_per_second": {"r²SCAN+rVV10": 8.4, "CCSD(T) on a cluster": 9.6, "HSE06-D3(BJ)": 8.5, "rev-vdW-DF2": 8.6, "RPBE": null, "ωB97M-V on a cluster": 9.1}, "spread_in_decades": 1.2}]}, {"of": "Backwards from intermediate 2 over saddle 1.", "rates": [{"celsius": 100, "log10_per_second": {"r²SCAN+rVV10": 0.2, "CCSD(T) on a cluster": 0.5, "HSE06-D3(BJ)": -0.3, "rev-vdW-DF2": 0.5, "RPBE": -2.8, "ωB97M-V on a cluster": 0.7}, "spread_in_decades": 1.0}, {"celsius": 200, "log10_per_second": {"r²SCAN+rVV10": 2.9, "CCSD(T) on a cluster": 3.1, "HSE06-D3(BJ)": 2.5, "rev-vdW-DF2": 3.1, "RPBE": 0.5, "ωB97M-V on a cluster": 3.2}, "spread_in_decades": 0.7}, {"celsius": 300, "log10_per_second": {"r²SCAN+rVV10": 4.6, "CCSD(T) on a cluster": 4.8, "HSE06-D3(BJ)": 4.2, "rev-vdW-DF2": 4.7, "RPBE": 2.6, "ωB97M-V on a cluster": 4.9}, "spread_in_decades": 0.7}, {"celsius": 400, "log10_per_second": {"r²SCAN+rVV10": 5.8, "CCSD(T) on a cluster": 5.9, "HSE06-D3(BJ)": 5.5, "rev-vdW-DF2": 5.9, "RPBE": 4.1, "ωB97M-V on a cluster": 6.0}, "spread_in_decades": 0.5}]}]}, "notes": ["Where two minima follow each other on the path, the saddle between them wasn't located. They can differ in conformation or in bonding.", "The first search's path had its top at +0.46 eV from the reactants apart in r²SCAN+rVV10, and a saddle at which none of the step's bonds was clearly changing. So the search was repeated from another seed. This record gives the second path. The first's last energy is +0.65 eV.", "HSE06-D3(BJ)'s exact exchange is on VASP's coarser grid (PRECFOCK = Fast). "], "states": {"about": "All of these are r²SCAN+rVV10's, unless a key names another method. An atom's number is its place in the cell, and a bonded neighbour is any atom within about 1.3 times the sum of the covalent radii, which at a saddle can be a mere contact. Energies count from the surface before the step, with any arriving gas far away. An imaginary wavenumber is from DFT's curvature along a direction that the optimiser's model gave, so its size is roughly a lower limit. Stiff vibrations are the harmonic ones above 1300 cm⁻¹, of the atoms around the reacting bonds alone. A slab's gap and edges are those of the whole thin slab at its k-points, surface states and underside included, so they aren't the material's own. Where a molecule has no bound empty level, its LUMO is a state of its box. The dipole is the whole cell's, and is positive where its positive end is on top. Bader's charges are from VASP's smooth valence density, in basins that critic2 found, and in tests lay up to 0.23 e from those of our DFT code (about 6% of Si's, and 10% of H's). ", "in_order": [{"state": "the surface before the step", "is": "a minimum", "lengths_Å": {"Si159–Cl160": 2.1}, "stiff_vibrations_per_cm": [1571, 1581, 3338, 3380, 3523, 3593, 3615], "bonded_neighbours_Å": {"Si159": "N134 1.70, N164 1.70, N161 1.71, Cl160 2.10", "Cl160": "Si159 2.10", "N161": "H163 1.01, H162 1.01, Si159 1.71"}, "bader_charges_e": {"Si159": 3.06, "Cl160": -0.8, "N161": -1.65}, "gap_eV": {"r²SCAN+rVV10": 3.88, "HSE06-D3(BJ)": 4.39}, "band_edges_from_the_vacuum_eV": {"r²SCAN+rVV10": {"highest_filled": -4.77, "lowest_empty": -0.89}, "HSE06-D3(BJ)": {"highest_filled": -5.38, "lowest_empty": -0.99}}, "dipole_e_Å": 0.32}, {"state": "the arriving gas", "is": "a molecule of NH₃", "lengths_Å": {"N167–H168": 1.01}, "stiff_vibrations_per_cm": [1663, 1665, 3449, 3570, 3574], "bonded_neighbours_Å": {"N167": "H169 1.01, H168 1.01, H170 1.01", "H168": "N167 1.01"}, "bader_charges_e": {"N167": -1.23, "H168": 0.41}, "homo_lumo_gap_eV": {"r²SCAN+rVV10": 6.21, "HSE06-D3(BJ)": 6.75}}, {"state": "the adsorbed complex", "is": "a minimum off the path, the lowest that was found with the gas whole, which may lie at another site", "energy_eV": -0.41, "lengths_Å": {"N167–H168": 1.02, "N167–H162": 2.13, "H170–N143": 2.2}, "bonded_neighbours_Å": {"N143": "H144 1.02, H149 1.02, Si90 1.74", "H162": "N161 1.02", "N167": "H169 1.02, H168 1.02, H170 1.02", "H168": "N167 1.02", "H170": "N167 1.02"}, "bader_charges_e": {"N143": -1.65, "H162": 0.51, "N167": -1.26, "H168": 0.4, "H170": 0.45, "sum over the atoms from the gas": 0.01}, "gap_eV": {"r²SCAN+rVV10": 3.86, "HSE06-D3(BJ)": 4.36}, "dipole_e_Å": 0.26}, {"state": "the path's start", "is": "a minimum", "energy_eV": -0.33, "lengths_Å": {"Si159–N167": 3.77, "N167–H168": 1.01, "Si159–Cl160": 2.12, "H168–Cl160": 4.28, "H168–N161": 6.25}}, {"state": "saddle 1", "is": "a saddle", "energy_eV": 0.35, "lengths_Å": {"Si159–N167": 1.96, "N167–H168": 1.02, "Si159–Cl160": 2.57, "H168–Cl160": 2.8, "H168–N161": 3.73}, "angles_deg": {"H168–N167–Si159": 108, "Cl160–Si159–N167": 74}, "bonded_neighbours_Å": {"Si159": "N134 1.71, N164 1.73, N161 1.74, N167 1.96, Cl160 2.57", "Cl160": "Si159 2.57", "N161": "H162 1.01, H163 1.01, Si159 1.74", "N167": "H168 1.02, H169 1.03, H170 1.03, Si159 1.96", "H168": "N167 1.02"}, "bader_charges_e": {"Si159": 3.03, "Cl160": -0.79, "N161": -1.63, "N167": -1.45, "H168": 0.47}, "gap_eV": {"r²SCAN+rVV10": 3.83, "HSE06-D3(BJ)": 4.33}, "dipole_e_Å": 0.28}, {"state": "intermediate 1", "is": "a minimum", "energy_eV": -0.52, "lengths_Å": {"Si159–N167": 1.86, "N167–H168": 1.02, "Si159–Cl160": 3.93, "H168–Cl160": 3.37, "H168–N161": 2.99}}, {"state": "intermediate 2", "is": "a minimum", "energy_eV": -0.52, "lengths_Å": {"Si159–N167": 1.87, "N167–H168": 1.09, "Si159–Cl160": 3.95, "H168–Cl160": 1.91, "H168–N161": 2.68}, "bonded_neighbours_Å": {"Si159": "N164 1.68, N134 1.69, N161 1.69, N167 1.87", "Cl160": "none", "N161": "H163 1.01, H162 1.02, Si159 1.69", "N167": "H170 1.02, H169 1.02, H168 1.09, Si159 1.87", "H168": "N167 1.09"}, "bader_charges_e": {"Si159": 3.09, "Cl160": -0.78, "N161": -1.71, "N167": -1.5, "H168": 0.54}, "gap_eV": {"r²SCAN+rVV10": 3.84, "HSE06-D3(BJ)": 4.35}, "dipole_e_Å": 0.15}, {"state": "saddle 2", "is": "a saddle", "energy_eV": 0.38, "lengths_Å": {"Si159–N167": 1.73, "N167–H168": 2.43, "Si159–Cl160": 4.17, "H168–Cl160": 1.3, "H168–N161": 2.2}, "angles_deg": {"H168–N167–Si159": 88, "Cl160–Si159–N167": 55}, "imaginary_wavenumber_per_cm": 383, "bonded_neighbours_Å": {"Si159": "N134 1.70, N164 1.72, N167 1.73, N161 1.74", "Cl160": "H168 1.30", "N161": "H163 1.01, H162 1.01, Si159 1.74", "N167": "H170 1.01, H169 1.01, Si159 1.73", "H168": "Cl160 1.30"}, "bader_charges_e": {"Si159": 3.1, "Cl160": -0.41, "N161": -1.63, "N167": -1.64, "H168": 0.38}, "gap_eV": {"r²SCAN+rVV10": 3.74, "HSE06-D3(BJ)": 4.23}, "dipole_e_Å": 0.45}, {"state": "the path's end", "is": "a minimum", "energy_eV": -0.32, "lengths_Å": {"Si159–N167": 1.7, "N167–H168": 2.65, "Si159–Cl160": 3.93, "H168–Cl160": 1.89, "H168–N161": 1.09}, "bonded_neighbours_Å": {"Si159": "N134 1.68, N167 1.70, N164 1.70, N161 1.85", "Cl160": "none", "N161": "H162 1.02, H163 1.02, H168 1.09, Si159 1.85", "N167": "H169 1.02, H170 1.02, Si159 1.70", "H168": "N161 1.09"}, "bader_charges_e": {"Si159": 3.09, "Cl160": -0.78, "N161": -1.51, "N167": -1.74, "H168": 0.54}, "gap_eV": {"r²SCAN+rVV10": 3.82, "HSE06-D3(BJ)": 4.32}, "dipole_e_Å": 0.23}, {"state": "the surface after the step", "is": "a minimum", "lengths_Å": {"Si159–N167": 1.73}, "bonded_neighbours_Å": {"Si159": "N134 1.71, N161 1.72, N164 1.72, N167 1.73", "N161": "H162 1.01, H163 1.01, Si159 1.72", "N167": "H169 1.01, H170 1.02, Si159 1.73"}, "bader_charges_e": {"Si159": 3.11, "N161": -1.66, "N167": -1.66}, "gap_eV": {"r²SCAN+rVV10": 3.84, "HSE06-D3(BJ)": 4.32}, "band_edges_from_the_vacuum_eV": {"r²SCAN+rVV10": {"highest_filled": -4.62, "lowest_empty": -0.78}, "HSE06-D3(BJ)": {"highest_filled": -5.24, "lowest_empty": -0.92}}, "dipole_e_Å": 0.44}, {"state": "the leaving gas", "is": "a molecule of HCl", "lengths_Å": {"H168–Cl160": 1.28}, "stiff_vibrations_per_cm": [2975], "bonded_neighbours_Å": {"Cl160": "H168 1.28", "H168": "Cl160 1.28"}, "bader_charges_e": {"Cl160": -0.3, "H168": 0.3}, "homo_lumo_gap_eV": {"r²SCAN+rVV10": 7.79, "HSE06-D3(BJ)": 8.3}}]}, "structures": {"about": "Positions in Å of the reacting groups and the atoms that hold them, with the vacuum along +z. The slab is periodic in its plane, so two bonded atoms may be printed a cell apart. The minima and saddles are r²SCAN+rVV10's.", "the path's start": "N134 1.96 8.90 14.42; Si159 1.97 9.29 16.06; Cl160 1.72 7.39 16.98; N161 0.70 10.35 16.51; H162 -0.21 10.21 16.08; H163 0.58 10.57 17.48; N164 3.41 10.00 16.65; N167 5.25 7.56 16.77; H168 5.98 7.10 17.30; H169 4.45 6.93 16.76; H170 5.58 7.64 15.81", "saddle 1": "N134 2.04 8.85 14.40; Si159 2.58 8.98 16.02; Cl160 1.87 6.60 16.71; N161 1.29 9.49 17.06; H162 0.55 8.81 17.17; H163 1.58 9.77 17.99; N164 3.63 10.28 16.45; N167 4.18 7.86 15.85; H168 4.49 7.60 16.78; H169 3.97 6.97 15.37; H170 4.98 8.30 15.36", "saddle 2": "N134 2.02 8.90 14.38; Si159 2.30 9.08 16.05; Cl160 2.12 5.19 17.54; N161 1.09 8.39 17.10; H162 0.50 7.69 16.68; H163 0.49 9.04 17.60; N164 2.36 10.76 16.45; N167 3.67 8.08 16.34; H168 2.16 6.49 17.38; H169 4.42 8.03 15.65; H170 4.05 8.00 17.27", "the path's end": "N134 1.95 8.86 14.40; Si159 2.66 8.93 15.92; Cl160 2.21 5.20 17.05; N161 1.45 8.08 17.04; H162 0.49 8.23 16.73; H163 1.52 8.38 18.01; N164 2.79 10.54 16.46; N167 4.00 7.94 16.25; H168 1.65 7.00 17.04; H169 4.87 8.09 15.75; H170 3.83 6.95 16.40"}, "notes_on_the_results": {"doubts": ["The barrier counts from intermediate 2, in which a bond has already changed, and which lies 0.11 eV below the whole adsorbed gas."]}, "run_times": ["search for the lowest product with the learned potential PET-MAD and D3(BJ), 4 runs (164 to 170 atoms): 487 to 593 s each on 16 vCPUs (AMD EPYC, Intel Xeon).", "first guesses at the step's saddles with the learned potential PET-MAD and D3(BJ), 5 runs (164 to 170 atoms): 473 to 1,138 s each on 16 vCPUs (AMD EPYC, Intel Xeon).", "relaxations with a learned potential, and not DFT, 6 runs (162 to 170 atoms): 24 to 59 s each on one shared H100.", "checks of the proposed structures with the learned potential PET-MAD and D3(BJ), 6 runs (164 to 170 atoms): 46 to 442 s each on 8 vCPUs (AMD EPYC, Intel Xeon).", "search for the step's paths with the learned potential PET-MAD and D3(BJ), 2 runs (170 atoms): 8,877 to 16,160 s each on 16 vCPUs (AMD EPYC, Intel Xeon).", "searches for saddles and their ends with a learned potential, and not DFT, 6 runs (170 atoms): 24 to 499 s each on one shared H100.", "single points of a molecule or a capped cluster in HSE06-D3(BJ), ωB97M-V, r²SCAN+rVV10, in a triple-zeta basis, in PySCF, 9 runs (2 to 15 atoms): 7 to 86 s each on 8 vCPUs (Intel Xeon).", "CCSD(T) of a molecule or a capped cluster in a triple-zeta basis, with MP2 in a quadruple-zeta one, in PySCF, 9 runs (2 to 15 atoms): 6 to 150 s each on 8 vCPUs (Intel Xeon)."]}